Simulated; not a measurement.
{"formula": "NiTiO3", "space_group": "R-3", "property": "barrier to an ion's migration", "of": {"ion": "Ni", "charge": 2, "mechanism": "interstitial", "path": "the easiest"}, "method": {"name": "r²SCAN+U (U = 2.4 eV on Ni and 1.4 eV on Ti) in a supercell, on paths from nudged elastic bands in the learned potential PET-OMat", "program": "The DFT code, with UPET 0.3.1 and ASE 3.30 for the paths", "known_error": "For insulators' own interstitials we have compared only four barriers with measurements, and plain r²SCAN was 0.2 to 0.4 eV too low for F in three fluorites, and 0.06 for Ag in AgBr; the highest of those barriers is about 1.0 eV; none of those tests was on a magnet."}, "notes": ["The barrier is the least energy, above the lowest form of one isolated interstitial, at which the hops that were found join into an endless path. The energy to make the interstitial, its binding to other defects, and zero-point motion are left out.", "The potential's own figures, the hops' lengths and the size corrections come from structures that the learned potential PET-OMat relaxed and DFT didn't. The potential was trained on PBE, and has no notion of charge.", "Each energy has its own size correction, for the strain between the defect and its periodic copies, which the potential finds in a cell of 320 atoms.", "The search follows a limited number of forms and hops, and can miss a lower path.", "Fixed settings of the search for hops, unless a run says otherwise: BFGS relaxes the defect's forms to 0.015 eV/Å or for 150 steps, whichever comes first. Each hop is first relaxed halfway along, in up to 5 of the roomiest ways past the atoms in between. Only hops that may bear on a barrier, and a few more, get a band, by one of those ways. Another way gets one only if its middle lies below that band's top, so a lower way can be missed. A band starts with 5 to 9 images between its ends, and has springs of 1 eV/Å² and the improved tangent. FIRE moves it to 0.3 eV/Å or for 25 steps, and then, with its top image climbing and looser limits for the others, to 0.04 eV/Å or for 80 steps. A band that passes a resting place is split there. A top image that hasn't settled is then moved on its own, by BFGS. A hop is given up if its ends relax to other places, if over 0.12 eV/Å is left on its top image, or if an atom jumps over 2.2 Å between images. In a larger cell BFGS relaxes each form and saddle to 0.01 eV/Å or for 110 steps, with a saddle kept from moving along its band. Any band still running 120 minutes into the search is stopped, and so is any relaxation at 180 minutes.", "Fixed settings of DFT's correction of a hop: it takes up to 10 quasi-Newton steps, which start from the potential's force constants and move no atom over 0.2 Å. They end once the next is predicted to change the energy by under 0.02 eV, or 0.06 after the last that is allowed, and that change is added. A saddle whose first forces reach 0.15 eV/Å (rms) is also tested by a step off it, if any step is left.", "The remaining notes are on the crystal's structure and ground state.", "In our tests on oxides of divalent Mn or Ni, the gap in r²SCAN with a U was mostly too narrow, by up to 1.8 eV.", "r²SCAN+U can choose the wrong magnetic order, or give one to a crystal that really has none."], "caution": "Some of these results are doubtful; see the notes after them.", "values": {"barrier_eV": 2.89, "path_crosses_the_crystal": "in all three directions", "hops_calculated_in_DFT": [{"between": "form A and form B", "atoms_move_in_step": false, "atoms_move_by_Å": [2.92, 2.06], "saddle_above_the_lowest_form_eV": 2.89}], "neighbours_of_the_ion_that_moves_farthest": {"at_the_limiting_saddle": "4 O at 1.85 to 2.05 Å and 2 Ti at 2.46 to 2.55 Å", "nearest_other_atom_there": "O at 2.63 Å", "nearest_O_there_had_they_not_moved": "1.54 to 2.22 Å", "nearest_O_when_it_is_on_its_lattice_site": "6 at 2.05 to 2.11 Å"}, "size_correction_in_the_barrier_eV": 0.26, "by_the_learned_potential_alone": {"barrier_eV": 2.35, "energies_along_the_limiting_hop_without_size_correction_eV": [0.0, 0.76, 1.59, 1.83, 2.09, 1.49, 1.68, 1.88, 1.16, 0.57], "limiting_hop_bows_by_Å": 0.1}}, "structure": {"cell": {"a": 5.042, "c": 13.798}, "sites": [["Ni", "6c", 0, 0, 0.1496], ["Ti", "6c", 0, 0, 0.356], ["O", "18f", 0.0157, 0.7015, 0.2533]], "relaxed_in": "r²SCAN+U (U = 2.4 eV on Ni and 1.4 eV on Ti)", "starting_structure": "a measured one from the Crystallography Open Database"}, "ground_state": {"method": "r²SCAN+U", "program": "dft", "energy_above_hull_meV_per_atom": 0, "magnetic_order": "antiferromagnetic"}, "notes_on_the_results": {"notes": ["The supercell has 80 atoms and repeats every 10.1 Å, with the crystal's lattice held. The interstitial is made by adding Ni²⁺, against a uniform background charge, so no polaron goes with it.", "As the potential relaxes it, without DFT, the interstitial can rest in several forms. Form A is at (0.67, 0.33, 0.33), with 6 O at 2.06 Å and 6 Ti at 2.99 Å. Form B, which is 0.62 eV higher, is at (0.33, 0.67, 0.17), with 6 O at 2.03 Å and 2 Ti at 2.39 Å.", "For the interstitial, DFT's energy is that of a structure which the potential relaxed and DFT didn't, since DFT's forces on it were already small.", "In the potential, and before any correction for the cell's size, the limiting hop has a resting place on the way, 0.60 eV below the saddle.", "The supercell's net moment is 2.0 μB with the interstitial at rest, and 2.0 at the saddle, where the moving Ni has 1.6. Each was started from one pattern of spins, and other states of the spins or orbitals, which weren't searched, could shift the barrier. Hops that differ only in the spins of their two sites count as one, so another of them may be lower.", "On the potential's interstitial and saddle, r²SCAN+U found forces of 0.44 eV/Å (rms). Relaxing the saddle in r²SCAN+U moved atoms by up to 0.15 Å. That took 6 steps for the saddle.", "Of 7 candidate hops, the potential has a finished band for 4. With no correction for the cell's size, it has the limiting hop's top at 2.09 eV. The lowest hop that this calculation left to the potential is one from form B to form B, in which 2 atoms move together, by 2.92 and 2.92 Å, with its top at 2.84 eV. Those with no finished band include one from form A to form B, of 3.71 Å along ⟨2 −2 1⟩, whose roughly relaxed middle lies at 2.85 eV.", "For such a defect a potential can be much farther from DFT than for a simple ion in a salt. To the potential this lattice is squeezed, with a mean pressure of 4.4 GPa, which can shift its own values. PET-OMat learned the oxides and fluorides of Ni with a Hubbard U. PET-OMat takes no spins as input, and learned mostly from parallel ones.", "In the supercell the potential has 2.09 eV for the saddle that limits its own easiest path, and on the same structures, with no atom moved, a second potential, MACE-MPA-0, has 2.07 eV."]}, "run_times": {"this_property": ["The learned potential PET-OMat, relaxations and nudged elastic bands for an interstitial's hops, then single points of the smaller cell in MACE-MPA-0 (81 atoms, at least 4 paths, minima and saddles relaxed again with 321 atoms): 14 min on 16 vCPUs (Intel Xeon).", "The learned potential PET-OMat, finite-difference Hessian to precondition DFT's steps, 2 runs (81 atoms): 50 to 61 s each on 4 vCPUs (AMD EPYC).", "r²SCAN+U single point, 9 runs (81 atoms, 1 k-point, spin-polarised, charged cell): 66 s to 2.1 min each on 4 vCPUs (AMD EPYC), summing to 15 min.", "Together these used 4.9 vCPU-hours."]}}